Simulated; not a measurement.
{"series": "Wet etching of SiF₃–Si(OH)₃, with 3 further water molecules", "what_changes": "the etchant", "about": "These values are gathered from the members' own records, and the series may have further members that aren't given here. A pair of members is compared in the methods that have both. The methods disagree on it if two put it in opposite orders, each by more than any stated margin, and it's otherwise too close to tell if one is within that margin. Signs are counted likewise. A percentage is null where the mean size is within the margin. Agreement between methods doesn't show that they're right.", "quantities": [{"quantity": "the free-energy barrier at 25 °C, in kJ/mol, as the largest rise from the separate reactants, their complex or an intermediate", "methods_and_checks": ["Each cluster is a free molecule, whose name gives the bond that breaks after a dash, or as atoms 1 and 2 of its SMILES, and one step's rate isn't a film's etch rate. The functionals' values are def2-TZVPD single points by PySCF 2.15.1, in SMD water unless another continuum is named, on B3LYP-D4's structures, which a learned potential proposed, and with B3LYP-D4's vibrations. Any CCSD(T) is Psi4 1.11's DLPNO, with MP2's correction to the basis limit and ωB97M-V's solvation. The separate reactants are the cluster alone, and the etchant with its waters, each at 1 mol/L but for water, which is pure. Every method's barrier is along the path whose top is the lowest found by ωB97M-V, though it may start from a minimum beside that path, and every method's highest free energy is on that same path, which needn't be the lowest by the other methods. These calculations missed their check against measurements. ωB97M-V's barriers are 13 kJ/mol (17%) off on average for molecules in water, and order 49 of 53 clearly different pairs rightly, but its differences are about as far off as the measured ones are large. Against films' etch rates it's 27 kJ/mol (30%) off for Si, Ge and their compounds, and 44 (54%) too low for metals' oxides. It orders only 24 of 35 clear pairs of films rightly, and wrongly makes nitride faster than silica in dilute HF, and Ge slower than Si in H₂O₂.", {"for": ["OH⁻"], "about": "Water's own path also runs in such a bath, so a barrier above water's doesn't mean that this etchant slows the step."}, {"for": ["peracetic acid, as an oxidant"], "about": "In our oxidations by peroxides, ωB97M-V is on average 14 kJ/mol (about 12% of the barrier) above CCSD(T) at 100 highest saddles whose O–O is over 1.7 Å, by up to 49, but on average level with it at 292 shorter ones. So a barrier with a long O–O is probably too high, and its choice between two mechanisms with unlike O–O lengths is unreliable."}, {"for": ["peracetic acid, as an oxidant"], "about": "The products' complex is the lowest oxidised form that was found, which may lie further steps beyond the last saddle."}], "members": [{"member": "water", "note": "Associative.", "ωB97M-V": 88.1, "PBE0-D3(BJ)": 93.2, "r²SCAN-D4": 90.5, "LC-ωPBE-D3(BJ)": 108.5, "ωB97M-V in C-PCM": 92.5}, {"member": "OH⁻", "note": "Associative. Its record lists a doubt.", "ωB97M-V": 88.3, "PBE0-D3(BJ)": 93.1, "r²SCAN-D4": 95.6, "LC-ωPBE-D3(BJ)": 110.7, "ωB97M-V in C-PCM": 86.2}, {"member": "HF", "note": "Associative.", "ωB97M-V": 78.7, "PBE0-D3(BJ)": 100.9, "r²SCAN-D4": 99.0, "LC-ωPBE-D3(BJ)": 109.8, "ωB97M-V in C-PCM": 85.8}, {"member": "F⁻", "note": "Associative.", "ωB97M-V": 89.9, "PBE0-D3(BJ)": 107.8, "r²SCAN-D4": 105.9, "LC-ωPBE-D3(BJ)": 115.7, "ωB97M-V in C-PCM": 90.4}, {"member": "HF₂⁻", "note": "Associative.", "ωB97M-V": 48.9, "PBE0-D3(BJ)": 72.4, "r²SCAN-D4": 74.2, "LC-ωPBE-D3(BJ)": 81.1, "ωB97M-V in C-PCM": 48.8}, {"member": "peracetic acid, as an oxidant", "note": "Oxidation in several steps.", "ωB97M-V": 35.2, "PBE0-D3(BJ)": 22.8, "r²SCAN-D4": 13.8, "LC-ωPBE-D3(BJ)": 53.8, "ωB97M-V in C-PCM": 44.5}], "agreement": {"margin": 4.0, "all methods": {"on_each_member's_sign": {"agree": 6, "disagree": 0}, "on_each_pair's_order": {"agree": 10, "disagree": 3, "too_close_to_tell": 2}}, "PBE0-D3(BJ) against ωB97M-V": {"on_each_member's_sign": {"agree": 6, "disagree": 0}, "on_each_pair's_order": {"agree": 10, "disagree": 2, "too_close_to_tell": 3}, "mean_difference": 10.2, "mean_absolute_difference_as_percent_of_the_mean_size": 20.0, "mean_absolute_difference_in_changes_between_members_as_percent_of_their_mean_size": 61.0}, "r²SCAN-D4 against ωB97M-V": {"on_each_member's_sign": {"agree": 6, "disagree": 0}, "on_each_pair's_order": {"agree": 10, "disagree": 1, "too_close_to_tell": 4}, "mean_difference": 8.32, "mean_absolute_difference_as_percent_of_the_mean_size": 21.6, "mean_absolute_difference_in_changes_between_members_as_percent_of_their_mean_size": 73.8}, "LC-ωPBE-D3(BJ) against ωB97M-V": {"on_each_member's_sign": {"agree": 6, "disagree": 0}, "on_each_pair's_order": {"agree": 10, "disagree": 0, "too_close_to_tell": 5}, "mean_difference": 25.1, "mean_absolute_difference_as_percent_of_the_mean_size": 35.1, "mean_absolute_difference_in_changes_between_members_as_percent_of_their_mean_size": 25.8}, "ωB97M-V in C-PCM against ωB97M-V": {"on_each_member's_sign": {"agree": 6, "disagree": 0}, "on_each_pair's_order": {"agree": 11, "disagree": 0, "too_close_to_tell": 4}, "mean_difference": 3.18, "mean_absolute_difference_as_percent_of_the_mean_size": 5.5, "mean_absolute_difference_in_changes_between_members_as_percent_of_their_mean_size": 20.6}}}, {"quantity": "the path's highest free energy above the separate reactants at 25 °C, in kJ/mol", "methods_and_checks": ["Each cluster is a free molecule, whose name gives the bond that breaks after a dash, or as atoms 1 and 2 of its SMILES, and one step's rate isn't a film's etch rate. The functionals' values are def2-TZVPD single points by PySCF 2.15.1, in SMD water unless another continuum is named, on B3LYP-D4's structures, which a learned potential proposed, and with B3LYP-D4's vibrations. Any CCSD(T) is Psi4 1.11's DLPNO, with MP2's correction to the basis limit and ωB97M-V's solvation. The separate reactants are the cluster alone, and the etchant with its waters, each at 1 mol/L but for water, which is pure. Every method's barrier is along the path whose top is the lowest found by ωB97M-V, though it may start from a minimum beside that path, and every method's highest free energy is on that same path, which needn't be the lowest by the other methods. These calculations missed their check against measurements. ωB97M-V's barriers are 13 kJ/mol (17%) off on average for molecules in water, and order 49 of 53 clearly different pairs rightly, but its differences are about as far off as the measured ones are large. Against films' etch rates it's 27 kJ/mol (30%) off for Si, Ge and their compounds, and 44 (54%) too low for metals' oxides. It orders only 24 of 35 clear pairs of films rightly, and wrongly makes nitride faster than silica in dilute HF, and Ge slower than Si in H₂O₂.", {"for": ["OH⁻"], "about": "Water's own path also runs in such a bath, so a barrier above water's doesn't mean that this etchant slows the step."}, {"for": ["peracetic acid, as an oxidant"], "about": "In our oxidations by peroxides, ωB97M-V is on average 14 kJ/mol (about 12% of the barrier) above CCSD(T) at 100 highest saddles whose O–O is over 1.7 Å, by up to 49, but on average level with it at 292 shorter ones. So a barrier with a long O–O is probably too high, and its choice between two mechanisms with unlike O–O lengths is unreliable."}, {"for": ["peracetic acid, as an oxidant"], "about": "The products' complex is the lowest oxidised form that was found, which may lie further steps beyond the last saddle."}], "members": [{"member": "water", "ωB97M-V": 88.1, "PBE0-D3(BJ)": 89.6, "r²SCAN-D4": 85.6, "LC-ωPBE-D3(BJ)": 108.5, "ωB97M-V in C-PCM": 92.5}, {"member": "OH⁻", "ωB97M-V": 9.7, "PBE0-D3(BJ)": 21.3, "r²SCAN-D4": 19.8, "LC-ωPBE-D3(BJ)": 37.0, "ωB97M-V in C-PCM": 2.5}, {"member": "HF", "ωB97M-V": 76.7, "PBE0-D3(BJ)": 99.7, "r²SCAN-D4": 92.2, "LC-ωPBE-D3(BJ)": 109.2, "ωB97M-V in C-PCM": 85.8}, {"member": "F⁻", "ωB97M-V": 52.8, "PBE0-D3(BJ)": 74.8, "r²SCAN-D4": 66.3, "LC-ωPBE-D3(BJ)": 87.0, "ωB97M-V in C-PCM": 48.0}, {"member": "HF₂⁻", "ωB97M-V": 36.1, "PBE0-D3(BJ)": 58.5, "r²SCAN-D4": 48.1, "LC-ωPBE-D3(BJ)": 73.4, "ωB97M-V in C-PCM": 39.1}, {"member": "peracetic acid, as an oxidant", "ωB97M-V": 35.2, "PBE0-D3(BJ)": 22.8, "r²SCAN-D4": 13.8, "LC-ωPBE-D3(BJ)": 53.8, "ωB97M-V in C-PCM": 44.5}], "agreement": {"margin": 4.0, "all methods": {"on_each_member's_sign": {"agree": 5, "disagree": 0, "too_close_to_tell": 1}, "on_each_pair's_order": {"agree": 11, "disagree": 3, "too_close_to_tell": 1}}, "PBE0-D3(BJ) against ωB97M-V": {"on_each_member's_sign": {"agree": 6, "disagree": 0}, "on_each_pair's_order": {"agree": 12, "disagree": 1, "too_close_to_tell": 2}, "mean_difference": 11.3, "mean_absolute_difference_as_percent_of_the_mean_size": 31.1, "mean_absolute_difference_in_changes_between_members_as_percent_of_their_mean_size": 46.9}, "r²SCAN-D4 against ωB97M-V": {"on_each_member's_sign": {"agree": 6, "disagree": 0}, "on_each_pair's_order": {"agree": 12, "disagree": 2, "too_close_to_tell": 1}, "mean_difference": 4.53, "mean_absolute_difference_as_percent_of_the_mean_size": 25.1, "mean_absolute_difference_in_changes_between_members_as_percent_of_their_mean_size": 44.0}, "LC-ωPBE-D3(BJ) against ωB97M-V": {"on_each_member's_sign": {"agree": 6, "disagree": 0}, "on_each_pair's_order": {"agree": 13, "disagree": 0, "too_close_to_tell": 2}, "mean_difference": 28.4, "mean_absolute_difference_as_percent_of_the_mean_size": 57.0, "mean_absolute_difference_in_changes_between_members_as_percent_of_their_mean_size": 26.3}, "ωB97M-V in C-PCM against ωB97M-V": {"on_each_member's_sign": {"agree": 5, "disagree": 0, "too_close_to_tell": 1}, "on_each_pair's_order": {"agree": 13, "disagree": 0, "too_close_to_tell": 2}, "mean_difference": 2.3, "mean_absolute_difference_as_percent_of_the_mean_size": 12.7, "mean_absolute_difference_in_changes_between_members_as_percent_of_their_mean_size": 23.6}}}, {"quantity": "the free energy of the whole reaction with the neutral reagent, between separate molecules with no explicit water at 25 °C, in kJ/mol", "methods_and_checks": ["Each cluster is a free molecule, whose name gives the bond that breaks after a dash, or as atoms 1 and 2 of its SMILES, and one step's rate isn't a film's etch rate. The functionals' values are def2-TZVPD single points by PySCF 2.15.1, in SMD water unless another continuum is named, on B3LYP-D4's structures, which a learned potential proposed, and with B3LYP-D4's vibrations. Any CCSD(T) is Psi4 1.11's DLPNO, with MP2's correction to the basis limit and ωB97M-V's solvation. The separate reactants are the cluster alone, and the etchant with its waters, each at 1 mol/L but for water, which is pure.", "Against eight measured equilibria, ωB97M-V's net reactions are 28 kJ/mol (109%) too favourable for the four in which HF replaces a borate's OH, and 6 (47%) off on average for the rest.", {"for": ["HF"], "about": "Against the NBS tables (Wagman et al., J. Phys. Chem. Ref. Data 11, Suppl. 2, 1982), ωB97M-V in SMD hydrates a lone HF 14 kJ/mol (43%) too weakly, and a water 4 kJ/mol (16%) too strongly, which by itself makes the side with HF too high."}], "members": [{"member": "water", "ωB97M-V": -135.2, "PBE0-D3(BJ)": -118.0, "r²SCAN-D4": -131.9, "LC-ωPBE-D3(BJ)": -121.3, "CCSD(T)": -136.4, "ωB97M-V in C-PCM": -139.0}, {"member": "HF", "ωB97M-V": -147.0, "PBE0-D3(BJ)": -128.7, "r²SCAN-D4": -146.6, "LC-ωPBE-D3(BJ)": -130.8, "CCSD(T)": -150.7, "ωB97M-V in C-PCM": -148.3}, {"member": "peracetic acid, as an oxidant", "ωB97M-V": -583.7, "PBE0-D3(BJ)": -558.8, "r²SCAN-D4": -569.5, "LC-ωPBE-D3(BJ)": -573.3, "CCSD(T)": -596.4, "ωB97M-V in C-PCM": -584.3}], "agreement": {"margin": 4.0, "all methods": {"on_each_member's_sign": {"agree": 3, "disagree": 0}, "on_each_pair's_order": {"agree": 3, "disagree": 0}}, "PBE0-D3(BJ) against ωB97M-V": {"on_each_member's_sign": {"agree": 3, "disagree": 0}, "on_each_pair's_order": {"agree": 3, "disagree": 0}, "mean_difference": 20.1, "mean_absolute_difference_as_percent_of_the_mean_size": 7.0, "mean_absolute_difference_in_changes_between_members_as_percent_of_their_mean_size": 1.7}, "r²SCAN-D4 against ωB97M-V": {"on_each_member's_sign": {"agree": 3, "disagree": 0}, "on_each_pair's_order": {"agree": 3, "disagree": 0}, "mean_difference": 5.97, "mean_absolute_difference_as_percent_of_the_mean_size": 2.1, "mean_absolute_difference_in_changes_between_members_as_percent_of_their_mean_size": 3.1}, "LC-ωPBE-D3(BJ) against ωB97M-V": {"on_each_member's_sign": {"agree": 3, "disagree": 0}, "on_each_pair's_order": {"agree": 3, "disagree": 0}, "mean_difference": 13.5, "mean_absolute_difference_as_percent_of_the_mean_size": 4.7, "mean_absolute_difference_in_changes_between_members_as_percent_of_their_mean_size": 1.3}, "CCSD(T) against ωB97M-V": {"on_each_member's_sign": {"agree": 3, "disagree": 0}, "on_each_pair's_order": {"agree": 3, "disagree": 0}, "mean_difference": -5.87, "mean_absolute_difference_as_percent_of_the_mean_size": 2.0, "mean_absolute_difference_in_changes_between_members_as_percent_of_their_mean_size": 2.6}, "ωB97M-V in C-PCM against ωB97M-V": {"on_each_member's_sign": {"agree": 3, "disagree": 0}, "on_each_pair's_order": {"agree": 3, "disagree": 0}, "mean_difference": -1.9, "mean_absolute_difference_as_percent_of_the_mean_size": 0.7, "mean_absolute_difference_in_changes_between_members_as_percent_of_their_mean_size": 0.7}}}]}